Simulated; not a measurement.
{"formula": "Ca2PtAl3", "space_group": "R-3m", "property": "Bader charges", "method": {"name": "r²SCAN, with Bader's analysis of the density", "program": "our DFT code", "known_error": "In our tests on over 100 crystals, our DFT code's and VASP's mean charges of an element differed by 0.01 e in the median, and by about 0.3 e at most, in perchlorates, where our DFT code's match a calculation with all the electrons."}, "notes": ["A Bader charge is not an oxidation state: in a salt it's usually smaller, and in an alloy it also counts how the atoms share the space.", "Our own script averages the atoms' charges, and gives any maximum of the density on a bond between two like atoms of a non-metal or metalloid to those atoms.", "Electrons between the atoms, as in an electride, count as an atom's unless the density has a maximum there.", "The values leave out spin–orbit coupling."], "structure": {"cell": {"a": 5.515, "c": 13.459}, "sites": [["Ca", "6c", 0, 0, 0.3733], ["Pt", "3a", 0, 0, 0], ["Al", "9d", 0.5, 0, 0.5]], "relaxed_in": "r²SCAN", "starting_structure": "a calculated one from the Alexandria database"}, "values": {"mean_charges_e": {"Ca": 1.3, "Pt": -2.76, "Al": 0.05}, "mean_basin_volumes_Å3": {"Ca": 13.7, "Pt": 34.1, "Al": 18.9}}, "ground_state": {"method": "r²SCAN", "program": "our DFT code", "energy_above_hull_meV_per_atom": 66, "magnetic_order": "none"}, "notes_on_the_results": {"notes": ["The remaining notes are on the crystal's structure and ground state.", "The crystal lies 66 meV per atom above another structure of this formula, one from Alexandria in space group P6_3/mmc."]}, "run_times": {"this_property": ["Our DFT code, r²SCAN single point with Bader charges (6 atoms, 9×9×9 k-mesh): 20 s on 4 vCPUs (Intel Xeon)."]}}